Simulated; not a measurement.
{"formula": "PrNiIn4", "space_group": "Cmcm", "property": "electric field gradients and quadrupole couplings", "method": {"name": "r²SCAN", "program": "our DFT code", "known_error": "In our tests on 74 crystals, 83 quadrupole couplings of various elements lay typically 10% from the measured ones, and within 25% four times in five, though small ones can be far off."}, "notes": ["The gradients are for atoms at rest. Vzz is the tensor's principal value of largest size. A coupling is the size of eQVzz/h, for the isotope's tabulated quadrupole moment Q (Stone, IAEA, INDC(NDS)-0833, 2021). A site's number counts its element's sites in the structure's order.", "Spin–orbit coupling is left out, which can move the gradients at and beside In. In our tests it moved some heavy elements' by next to nothing, and Bi's in Bi₂Se₃ by over half.", "The gradient at Ni is less sure than the known error says. In our repeats of gradients over 0.3 × 10²¹ V/m² that passed our other checks, our DFT code's and VASP's sizes differed by over a quarter at 17 of 48 sites of Ni and 12 of 44 of Ir, against 4% of all others.", "In our tests on five metals of lanthanides with 4f in the core, each relaxed in both codes, our DFT code's and VASP's gradients at atoms other than the lanthanide and Pt differed by up to a quarter, and small ones and their asymmetries by more.", "Any hyperfine field from the 4f moments of Pr is left out.", "The remaining notes are on the crystal's structure and ground state.", "Pr is calculated as trivalent, with its 4f electrons held in the core, so their moment and levels are left out. Its PAW file is pslibrary's, regenerated with an added f projector that was set by agreement with VASP."], "caution": "Some of these results are doubtful; see the notes after them.", "values": {"sites": {"Pr": {"Vzz_1e21_V_per_m2": null}, "Ni": {"Vzz_1e21_V_per_m2": -1.37, "asymmetry": 0.41, "isotope": "61Ni", "quadrupole_coupling_size_MHz": 5.38, "highest_NQR_line_MHz": 2.77}, "In1": {"Vzz_1e21_V_per_m2": 8.35, "asymmetry": 0.72, "Vzz_axis": "at 46° to its shortest bond (to In)", "isotope": "115In", "quadrupole_coupling_size_MHz": 156, "highest_NQR_line_MHz": 24.9}, "In2": {"Vzz_1e21_V_per_m2": -16.5, "asymmetry": 0.27, "Vzz_axis": "along b (towards a neighbouring Ni)", "isotope": "115In", "quadrupole_coupling_size_MHz": 308, "highest_NQR_line_MHz": 51.1}, "In3": {"Vzz_1e21_V_per_m2": 9.61, "asymmetry": 0.79, "Vzz_axis": "at 52° to its shortest bond (to Ni)", "isotope": "115In", "quadrupole_coupling_size_MHz": 179, "highest_NQR_line_MHz": 28.3}}}, "structure": {"cell": {"a": 4.457, "b": 16.854, "c": 7.22}, "sites": [["Pr", "4c", 0, 0.3835, 0.25], ["Ni", "4c", 0, 0.7259, 0.25], ["In", "4a", 0, 0, 0], ["In", "4c", 0, 0.5761, 0.25], ["In", "8f", 0, 0.1895, 0.0484]], "relaxed_in": "r²SCAN", "starting_structure": "a calculated one from the Materials Project"}, "ground_state": {"method": "r²SCAN", "program": "our DFT code", "energy_above_hull_meV_per_atom": 0, "magnetic_order_without_4f_moments": "none"}, "notes_on_the_results": {"notes": ["In 10²¹ V/m², Vzz comes out as +6.67 (asymmetry 0.14) at Pr. That isn't given as a value, since the 4f electrons are frozen as a round shell, which leaves out their own gradient.", "By Löwdin's projections, In1's p orbital along the axis of Vzz holds 0.59 electrons, and the two across it 0.71 each on average; In2's p orbital along the axis of Vzz holds 0.80 electrons, and the two across it 0.62 each on average; In3's p orbital along the axis of Vzz holds 0.66 electrons, and the two across it 0.78 each on average. These counts move charge from anions to cations, so they compare only between sites with like neighbours, and to about 0.03 electron. In our tests an imbalance of under 0.2 electron followed the gradient poorly.", "At Ni, a coarser mesh of k-points may change the gradient by up to a quarter, or by 0.04 × 10²¹ V/m² where it is small."]}, "run_times": {"this_property": ["Our DFT code, r²SCAN single point with electric field gradients, 2 runs (12 atoms): 13 s (360 k-points) and 20 s (756 k-points) on 16 vCPUs (AMD EPYC).", "Our DFT code, r²SCAN single point (12 atoms, 360 k-points): 18 s on 16 vCPUs (AMD EPYC).", "Together these used 14 vCPU-minutes."]}}